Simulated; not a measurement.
{"formula": "Ag2In2GeS6", "space_group": "Cc", "property": "surface energy and band edges", "of": {"face": "(0 0 1)", "terminations": ["S, with AgIn at 0.21 Å beneath it as cut", "S, with InS2 at 0.21 Å beneath it as cut"]}, "method": {"name": "r²SCAN on a slab", "program": "dft"}, "notes": ["The cut breaks 4.5 In–S (2.49 to 2.51 Å) and 2.2 Ag–S (2.69 Å) bonds per nm², for the two new faces together.", "The slab's two sides differ, so its energy and stress are their means, and any pair of numbers is in the order of the terminations.", "The slab is bare and stoichiometric. A learned potential (PET-OMat) chose its cut.", "The remaining notes are on the crystal's structure and ground state.", "r²SCAN puts Cu's and Ag's filled d levels too high, so such a compound's gap is typically 0.6 to 1.1 eV too narrow, and can close."], "caution": "Some of these results are doubtful; see the notes after them.", "values": {"mean_surface_energy_J_per_m2": null, "ionisation_energy_eV": null, "electron_affinity_eV": null}, "structure": {"cell": {"a": 12.338, "b": 7.255, "c": 12.313, "beta": 109.51}, "sites": [["Ag", "4a", 0, 0.0888, 0], ["Ag", "4a", 0.1991, 0.2845, 0.6499], ["In", "4a", 0.0192, 0.4062, 0.3017], ["In", "4a", 0.3398, 0.0652, 0.9984], ["Ge", "4a", 0.2724, 0.235, 0.2431], ["S", "4a", 0.0085, 0.2613, 0.4812], ["S", "4a", 0.1985, 0.0065, 0.8007], ["S", "4a", 0.2005, 0.2579, 0.0542], ["S", "4a", 0.2207, 0.4841, 0.3175], ["S", "4a", 0.3929, 0.2243, 0.6142], ["S", "4a", 0.4608, 0.2405, 0.2961]], "relaxed_in": "r²SCAN", "starting_structure": "a calculated one from the Materials Project", "slab": {"atoms": 44, "thickness_A": 23.2, "surface_cell": {"a": 7.16, "b": 7.16, "gamma": 119.1}}}, "ground_state": {"method": "r²SCAN", "program": "dft", "energy_above_hull_meV_per_atom": 0, "magnetic_order": "none"}, "notes_on_the_results": {"notes": ["As cut, the slab has an electric field inside, from a polar cut or from charge that passes between its sides, and it wasn't relaxed. Another termination of this face needn't have one. Such a field tilts a slab's levels, and makes its energy depend on its thickness. So its figures are unreliable, and none is given as a value.", "The remaining notes are on the crystal's structure and ground state.", "Learned potentials relaxed some other structures of this formula and put them higher, and DFT didn't calculate them, so one may still be lower."], "on_the_method": {"known_error": "None applies, since it gives no value."}}, "run_times": {"this_property": ["The learned potential PET-OMat, first guess at the structure, which DFT may not use (22 atoms): 11 s on 4 vCPUs (AMD EPYC).", "The learned potential PET-OMat, screening and relaxations of candidate slabs, 6 runs (at most 128 atoms): from 59 s (1 face) to 8.8 min (14 faces) on 16 vCPUs, summing to 19 min.", "r²SCAN single point, 33 runs: from 11 s (22 atoms, 56 k-points) to 8.4 min (110 atoms, 32 k-points, cell with vacuum) on 16 vCPUs (AMD EPYC), summing to 83 min.", "r²SCAN single point, 6 runs (22 atoms): from 25 s (3×3×3 k-mesh) to 43 s (30 k-points) on 4 vCPUs (AMD EPYC), summing to 3.5 min.", "r²SCAN relaxation in a fixed cell, 5 runs (cell with vacuum): from 49 s (44 atoms, 6 k-points, 8 steps) to 2.9 min (66 atoms, 15 k-points, 6 steps) on 16 vCPUs (AMD EPYC), summing to 11 min.", "r²SCAN single point with band energies (88 atoms, 8 k-points, bands at 17 k-points, cell with vacuum): 3.1 min on 16 vCPUs (AMD EPYC).", "r²SCAN single point with band energies, 2 runs (22 atoms, bands at 1 k-point): 24 s (15 k-points) and 29 s (36 k-points) on 4 vCPUs (AMD EPYC).", "HSE06 single point (22 atoms, 36 k-points): 38 s on 32 vCPUs (AMD EPYC).", "Together these used 31 vCPU-hours.", "These runs were for 10 cuts of its faces together."]}}